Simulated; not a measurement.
{"formula": "Cs3UF8", "space_group": "P6_3mc", "property": "orbital make-up of the electronic states", "method": {"name": "r²SCAN+U (U = 1 eV on uranium), with Löwdin's projections of the states", "program": "dft", "known_error": "We haven't tested it with a U on an f shell, and without a U another choice of orbitals often changes a share by 10 to 60% of itself, and typically moves a centre by 0.1 eV, or by 0.3 for an early metal's d and 0.7 for a metal's p."}, "notes": ["The DFT code projects the states on free atoms' orbitals, made orthogonal by Löwdin's method, and our own script averages over energy, so counts and shares are approximate.", "A shell's centre is the mean energy of the middle 80% of its filled states, over all its element's atoms, and its marks are the means around their 10% and 90% points. Its count includes its share of the bonds, so a formally empty shell has one too.", "What a shell has below the lowest energy that is counted, as in the 2s bands of N, O and F, is left out, so its count can be short.", "Energies are from the valence-band top, and states are counted down to −12 eV, or −17 for Cs 5p. A shell may have gaps between its marks, so its centre is a mean and needn't be a level. Weight in a distant band can pull a mark far out, and the centre too.", "The U lowers the filled states of the shell that it acts on and raises the empty ones, so these figures depend on its size.", "In reality the 5f states of U are much changed by spin–orbit coupling and by correlation, which are left out, so their figures are only a rough guide.", "The shares of the highest filled and the lowest empty state are means over any states that are degenerate with them. Those within 0.3 eV can differ, since a flatter band nearby can outweigh that state.", "The rest of the states lies in shells that aren't named, such as most elements' outer s, or in no orbital, as between the atoms. Most metals' empty p shells aren't projected on, so their neighbours' counts and shares take in part of that weight.", "The empty d shell of Cs isn't projected on, so the other atoms' shares take in part of that weight.", "The d shell of U is wide enough to take in part of the neighbours' states, so its weight in the filled states can be too high.", "These states are calculated without spin–orbit coupling, which would split Cs 5p.", "The remaining notes are on the crystal's structure and ground state.", "The ground state's moments on uranium are the spins alone, without the orbital moments that spin–orbit coupling brings. The real moments on uranium, and their order, may be quite different, or they may vanish.", "In our tests on UO₂, CeO₂ and CeF₃, the gap in r²SCAN+U was about 1 to 3 eV too narrow (against the measured gaps in Chen and Kaltsoyannis, J. Phys. Chem. C 126, 11426, 2022; Lukens et al., Chemical Science, 2023; and Itoh et al., Journal of Luminescence, 2009).", "With spin–orbit coupling a gap in r²SCAN+U is usually too narrow, so it needn't be nearer the real one than the gap without.", "r²SCAN+U can choose the wrong magnetic order, or give one to a crystal that really has none."], "caution": "The crystal's structure or ground state is in some doubt; see the notes after the results.", "structure": {"cell": {"a": 9.142, "c": 7.067}, "sites": [["Cs", "6c", 0.1557, 0.8443, 0], ["U", "2b", "1/3", "2/3", 0.503], ["F", "2a", 0, 0, 0.2409], ["F", "2b", "1/3", "2/3", 0.1889], ["F", "6c", 0.204, 0.796, 0.4143], ["F", "6c", 0.4389, 0.5611, 0.6879]], "relaxed_in": "r²SCAN+U (U = 1 eV on uranium)", "starting_structure": "a guess, made by putting other elements into another crystal's structure, and relaxing or resizing it with learned potentials"}, "values": {"filled_shells": {"Cs 5p": {"electrons_per_atom": 5.9, "centre_eV": -5.88, "lower_mark_eV": -6.3, "upper_mark_eV": -4.5}, "U 6d": {"electrons_per_atom": 1.3, "centre_eV": -4.59, "lower_mark_eV": -5.8, "upper_mark_eV": -4.0}, "U 5f": {"electrons_per_atom": 2.3, "centre_eV": -2.29, "lower_mark_eV": -4.1, "upper_mark_eV": 0.0}, "F 2p": {"electrons_per_atom": 5.5, "centre_eV": -3.19, "lower_mark_eV": -4.8, "upper_mark_eV": -0.9}}, "shares_within_0.3_eV_of_the_valence_band_top_percent": {"U 5f": 70, "F 2p": 28, "the rest": 2}, "shares_within_0.3_eV_of_the_conduction_band_bottom_percent": {"U 5f": 88, "F 2p": 10, "the rest": 2}, "shares_of_the_highest_filled_state_percent": {"U 5f": 80, "F 2p": 17, "the rest": 2}, "shares_of_the_lowest_empty_state_percent": {"U 5f": 84, "F 2p": 13, "the rest": 3}, "other_spins_edge_below_the_valence_band_top_eV": 0.29, "other_spins_edge_above_the_conduction_band_bottom_eV": 0.29, "top_and_bottom_have_opposite_spins": false}, "ground_state": {"method": "r²SCAN+U", "program": "dft", "energy_above_hull_meV_per_atom": 0, "magnetic_order": "ferromagnetic", "kind_of_order_is_decided_in_this_method": false}, "notes_on_the_results": {"notes": ["The highest energy at which Cs 5p holds most of the states is −5.55 eV, and the next band begins 0.60 eV above that.", "The remaining notes are on the crystal's structure and ground state.", "The magnetic order is undecided, since the lowest states are too close to rank with confidence.", "The electrons with a U may settle in several states, and this is the lowest that a search found in this cell."]}, "run_times": {"this_property": ["r²SCAN+U single point with density of states (24 atoms, 4×4×4 k-mesh, 392-point k-mesh for the density of states, spin-polarised): 3.1 min on 16 vCPUs (Intel Xeon)."]}}